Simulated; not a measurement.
{"formula": "TiTaAlC", "space_group": "P-3m1", "property": "Bader charges", "method": {"name": "r²SCAN, with Bader's analysis of the density", "program": "our DFT code", "known_error": "In our tests on over 100 crystals, our DFT code's and VASP's mean charges of an element differed by 0.01 e in the median, and by about 0.3 e at most, in perchlorates, where our DFT code's match a calculation with all the electrons."}, "notes": ["Sites are numbered by element in the order of the structure's list, and are given only where an element's atoms differ by 0.05 e or more.", "A Bader charge is not an oxidation state: in a salt it's usually smaller, and in an alloy it also counts how the atoms share the space.", "Our own script averages the atoms' charges, and gives any maximum of the density on a bond between two like atoms of a non-metal or metalloid to those atoms.", "Electrons between the atoms, as in an electride, count as an atom's unless the density has a maximum there.", "The values leave out spin–orbit coupling."], "values": {"mean_charges_e": {"Ti": 1.45, "Ta": 0.98, "Al": -0.4, "C": -2.02}, "charges_of_unlike_sites_e": {"C1": -2.07, "C2": -1.98}, "mean_basin_volumes_Å3": {"Ti": 10.0, "Ta": 15.3, "Al": 19.1, "C": 11.9}}, "structure": {"cell": {"a": 3.065, "c": 13.834}, "sites": [["Ti", "2d", "1/3", "2/3", 0.0828], ["Ta", "2d", "1/3", "2/3", 0.4088], ["Al", "2d", "1/3", "2/3", 0.7538], ["C", "1a", 0, 0, 0], ["C", "1b", 0, 0, 0.5]], "relaxed_in": "r²SCAN", "starting_structure": "a calculated one from the Materials Project"}, "ground_state": {"method": "r²SCAN", "program": "our DFT code", "energy_above_hull_meV_per_atom": 30, "magnetic_order": "none"}, "notes_on_the_results": {"notes": ["The remaining notes are on the crystal's structure and ground state.", "The crystal lies 30 meV per atom above another structure of this formula, one from OQMD in space group P6_3mc."]}, "run_times": {"this_property": ["Our DFT code, r²SCAN single point with Bader charges (8 atoms, 972 k-points): 45 s on 4 vCPUs (Intel Xeon)."]}}